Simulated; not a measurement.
{"molecule": "SnMeF2", "what": "The cross section and rate for the ionisation of difluoro(methyl)tin by electrons, with its polarisability, in the gas", "formula": "CH3F2Sn", "ligands": {"Me": "methyl"}, "about": "Each species is calculated as one molecule in vacuum, in its lowest form found. Molecules are chosen to fill series, and some have never been made.", "series": ["The ions of MMeF2, in the gas", "The ions of SnF2X, in the gas", "The ions of SnMeX2, in the gas", "The ions of SnMeₙF2, in the gas", "The ions of SnMe₃₋ₙFₙ, in the gas", "The ions of SnMeFₙ, in the gas"], "method": {"structure": "The lowest form found of the neutral, a doublet, from starts that the learned potential OrbMol-v2 proposed. It was relaxed in ωB97X-D3(BJ), in PySCF.", "cross_section": "The binary-encounter-Bethe (BEB) model of Kim and Rudd (Phys. Rev. A 50, 3954), a formula with no fitted constant, on the binding and kinetic energies of Hartree–Fock orbitals from PySCF 2.15.1. Those are in def2-TZVP. The level with the largest share (94%) of the orbital that ωB97X-D3(BJ)'s ion lacks is moved to ωB97M-V's vertical ionisation energy, as is any that lies above that, and the others keep Hartree–Fock's energies, which are often too deep. The rates depend strongly on those levels, so they're rougher than the peak. It's the total over all the ions that a collision gives, but leaves out excitation followed by autoionisation. Orbitals of like energies are listed together. Atoms beyond Ne have that basis uncontracted, and SBKJC core potentials, after Huo and Kim (Chem. Phys. Lett. 319, 576). Ionisation from those cores is left out.", "on_G₀W₀'s_levels": "The same sum, on ωB97X-D3(BJ)'s orbitals in that basis, with their binding energies from PySCF's G₀W₀ (density-fitted, by analytic continuation), and with no level moved. Each estimates a band of the photoelectron spectrum, without spin–orbit coupling, though beyond about 20 eV a real band often breaks up into satellites. Levels that DFT puts deeper than 40 eV only keep DFT's energies, and are marked so. A level's make-up is Löwdin's, in the free atoms' orbitals. Each spin has levels of its own, which only roughly stand for the ion's multiplets.", "dipole_and_polarisability": "ωB97M-V without its VV10 term, in PySCF, with all electrons in x2c-TZVPPall and diffuse functions. The polarisability is the electronic part alone, from the dipole in small static fields."}, "checks_against_measurements": ["On 13 measured peak cross sections of main-group molecules (etchants, CO2 and halides of Si, Ga, Ge and Sn), BEB on Hartree–Fock's levels is off by a mean of 1.54 Å² (20.6%), and it misses the limits that were set beforehand (20% in values, 50% in their differences, and 85% of those with the right sign). Its mean signed error is -9.8%, and its largest is 3.71 Å². Its differences between related molecules are 38% off, and 10 of the 11 that are clearly not zero have the right sign. On those 13, BEB on G₀W₀'s levels is off by 22.7%, and misses the limits too. On 7 more (alcohols, oxides of nitrogen and C2H2), which are too few to judge, the two are off by 12.5% and 20.6%, or 16.1% and 19.5% with a rough value for SiMe4.", "The rates, and the cross sections away from the peak, aren't checked.", "On 240 measured photoelectron bands up to 20 eV, of 50 small closed-shell molecules with no metal (matched in order), G₀W₀ is off by a mean of 0.24 eV (1.6%) and at most 1.0 eV, which passes the limit of 3% that was set beforehand. On 58 measured first bands of closed shells, many with heavy atoms, G₀W₀ is off by a mean of 0.15 eV (1.3%) and at most 0.5 eV, which passes the limit of 3% that was set beforehand. Radicals' aren't checked.", "On 16 measured polarisabilities (of hydrides, halides, three metallocenes and OsO4), ωB97M-V is off by a mean of 0.31 Å³ (3.6%), which passes the limit of 6% that was set beforehand, as do its trends. It had no case like this one, so this counts as unchecked."], "vertical_ionisation_energy_eV": {"ωB97M-V": 9.34, "PBE0-D3(BJ)": 9.33, "r²SCAN-D4": 9.3, "B2GP-PLYP-D3(BJ)": 9.32, "CCSD(T)": 9.32}, "Hartree–Fock_orbitals_[binding_eV,kinetic_eV,electrons]": [[10.2, 24.6, 1, "moved to the ionisation energy"], [12.3, 32.5, 1], [13.9, 40.8, 1], [15.8, 83.0, 3], [16.0, 53.7, 1], [16.1, 40.7, 1], [16.1, 65.2, 1], [16.3, 44.9, 1], [16.4, 53.4, 2], [16.5, 74.4, 2], [16.7, 60.8, 2], [17.0, 68.9, 1], [18.5, 59.5, 1], [19.2, 53.9, 1], [26.0, 32.0, 1], [26.8, 33.1, 1], [40.9, 104.2, 4], [306.5, 435.9, 2], [713.8, 1013.4, 4]], "BEB_cross_section_Å²": {"10 eV": 0.0593, "12 eV": 0.245, "15 eV": 0.621, "20 eV": 1.95, "30 eV": 4.46, "50 eV": 6.81, "70 eV": 7.57, "100 eV": 7.69, "200 eV": 6.52, "500 eV": 4.04, "1000 eV": 2.51}, "its_peak": {"eV": 90, "Å²": 7.72}, "BEB_rate_coefficient_for_Maxwellian_electrons_m³_per_s": {"kT = 2 eV": {"value": 1.3e-16, "with_the_methods'_highest_and_lowest_ionisation_energies": [1.3e-16, 1.3e-16]}, "kT = 3 eV": {"value": 1e-15, "with_the_methods'_highest_and_lowest_ionisation_energies": [1e-15, 1.1e-15]}, "kT = 5 eV": {"value": 7.4e-15, "with_the_methods'_highest_and_lowest_ionisation_energies": [7.4e-15, 7.4e-15]}, "kT = 10 eV": {"value": 4.4e-14, "with_the_methods'_highest_and_lowest_ionisation_energies": [4.4e-14, 4.4e-14]}}, "on_G₀W₀'s_levels": {"G₀W₀_levels_[binding_eV,kinetic_eV,electrons,make-up]": [[9.6, 30.2, 1, "33% Sn 5p, 25% Sn 5s"], [12.0, 46.5, 1, "41% C 2p, 37% F 2p"], [12.8, 56.3, 1, "51% F 2p, 33% C 2p"], [13.7, 84.7, 3, "99% F 2p"], [14.0, 79.7, 2, "94% F 2p"], [14.4, 72.2, 4, "84% F 2p"], [14.8, 72.9, 1, "81% F 2p"], [15.4, 27.2, 2, "57% C 2p, 34% H 1s"], [15.5, 31.4, 2, "52% C 2p, 32% H 1s"], [16.8, 51.7, 1, "56% F 2p, 27% Sn 5s"], [17.2, 46.2, 1, "48% F 2p, 33% Sn 5s"], [23.4, 33.3, 2, "52% C 2s, 38% H 1s"], [34.9, 104.8, 4, "92% F 2s"], [280.4, 435.5, 2, "99% C 1s", "DFT's"], [672.3, 1012.9, 4, "100% F 1s", "DFT's"]], "BEB_cross_section_Å²": {"10 eV": 0.0295, "12 eV": 0.185, "15 eV": 0.687, "20 eV": 2.57, "30 eV": 5.44, "50 eV": 8.02, "70 eV": 8.8, "100 eV": 8.85, "200 eV": 7.42, "500 eV": 4.56, "1000 eV": 2.82}, "its_peak": {"eV": 86, "Å²": 8.92}, "BEB_rate_coefficient_for_Maxwellian_electrons_m³_per_s": {"kT = 2 eV": 1.3e-16, "kT = 3 eV": 1.2e-15, "kT = 5 eV": 9e-15, "kT = 10 eV": 5.3e-14}, "agreement": "Its first level, at 9.60 eV, is 3% above ωB97M-V's vertical ionisation energy. Its peak is 15% above that on Hartree–Fock's levels, and its rate at kT = 3 eV is 14% above theirs."}, "in_ωB97M-V": {"dipole_moment_D": 4.14, "mean_polarisability_Å³": 7.98}, "atoms_in_ωB97X-D3(BJ)_Å": "Sn 0.000 0.000 0.000; C 1.479 1.426 -0.674; H 1.325 2.372 -0.159; H 2.472 1.025 -0.480; H 1.294 1.524 -1.745; F -1.681 0.666 -0.675; F 0.261 -1.552 -1.116", "run_times": ["ωB97X-D3(BJ) relaxations of a neutral species, with its vibrations, and its single points in four functionals and with spin–orbit coupling, and its ions at that structure, its Hartree–Fock orbitals and its dipole in small fields, in PySCF (7 atoms): 460 s on 4 vCPUs (AMD EPYC).", "ωB97X-D3(BJ) single points of a neutral and its cation, with the neutral's Hartree–Fock orbitals and G0W0 levels, in PySCF (7 atoms): 58 s on 4 vCPUs (Intel Xeon)."]}